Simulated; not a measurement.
{"formula": "Sr2CuO2ICl", "space_group": "I4mm", "property": "magnetic ground state among collinear orders", "method": {"name": "r²SCAN+rVV10", "program": "dft", "known_error": "On insulators without a U in our tests, it told rightly whether a magnet has a net moment or is an antiferromagnet in 124 of 135, missed measured ordered moments by 0.4 μB on average, and gave an order to 9 of 22 that really have none. Its competing phases and elements may have used any of our builds. Put on one zero, their energies agreed within 0.13 meV per atom in nine of ten, but about one magnetic run in fifty ended in another state."}, "notes": ["The moments are spins alone, and a site's is that within a sphere whose radius is about 0.4 of its atom's shortest bond.", "The values with spin–orbit coupling rest on a further run, with no atom moved and the spins started along c. All the others leave it out.", "Without a U, the gap in r²SCAN+rVV10 of a compound with moments on an open d shell can be several times too narrow."], "caution": "Some of these results are doubtful; see the notes after them.", "structure": {"cell": {"a": 3.978, "c": 17.81}, "sites": [["Sr", "2a", 0, 0, 0], ["Sr", "2a", 0, 0, 0.1869], ["Cu", "2a", 0, 0, 0.5909], ["O", "4b", 0, 0.5, 0.0906], ["I", "2a", 0, 0, 0.3984], ["Cl", "2a", 0, 0, 0.7479]], "relaxed_in": "r²SCAN+rVV10", "starting_structure": "a calculated one from the Open Quantum Materials Database"}, "values": {"magnetic_order": "antiferromagnetic", "kind_of_order_is_decided_in_this_method": true, "net_moment_μB_per_formula_unit": 0.0, "site_moments_μB": {"Cu": [0.5, -0.5]}, "with_spin_orbit": {"sizes_of_spin_moments_μB": {"Cu": 0.5}}, "without_it_on_the_same_k_points": {"sizes_of_spin_moments_μB": {"Cu": 0.5}}, "list_of_orders": [{"order": "the ground state's order (spins opposed in all of the Cu–Cu pairs at 3.97 Å and half at 9.36 Å)", "energy_meV_per_magnetic_atom": -80}, {"order": "spins opposed in none of the Cu–Cu pairs at 3.97 Å and all at 9.36 Å (0.2 μB on Cu)", "energy_meV_per_magnetic_atom": 0.0}, {"order": "parallel spins (0.1 μB on Cu)", "energy_meV_per_magnetic_atom": 0}, {"order": "no moments", "energy_meV_per_magnetic_atom": 10.7}]}, "ground_state": {"method": "r²SCAN+rVV10", "program": "dft", "energy_above_hull_meV_per_atom": 9}, "notes_on_the_results": {"notes": ["By their coarse meshes of k-points, the list's energies can be several meV off.", "Spins are opposed in all of the Cu–Cu pairs at 3.98 Å and in none at 5.63 Å. The spins form alternating (110) layers, 2.8 Å apart. The pairs that O bridges at over 140° are Cu–O–Cu at 3.98 Å (180°), all opposed.", "This is the lowest state found from seven collinear starts. The list's distances and energies, per Cu, are from rougher runs with fewer k-points, on the structure relaxed from parallel spins. With the two compared states relaxed and with the full k-points, this state lies 79 meV per Cu below the state without moments. In the list, the states at 0.0, 0 and +10.7 are metals."]}}